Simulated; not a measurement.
{"series": "Planar faults in wurtzite BN", "what_changes": "the fault or slip", "about": "These values are gathered from the members' own records, and the series may have further members that aren't given here. A pair of members is compared in the methods that have both. The methods disagree on it if two put it in opposite orders, each by more than any stated margin, and it's otherwise too close to tell if one is within that margin. Signs are counted likewise. A percentage is null where the mean size is within the margin. Agreement between methods doesn't show that they're right.", "quantities": [{"quantity": "the fault's energy, in mJ/m²", "methods_and_checks": [{"for": ["I1 stacking fault on (0 0 0 1)", "I2 stacking fault on (0 0 0 1)", "I3 (T2) stacking fault on (0 0 0 1)", "extrinsic stacking fault on (0 0 0 1)", "inclusion of four cubically stacked layers on (0 0 0 1)"], "about": "r²SCAN relaxed a member in the DFT code, with plane waves and PAW, and any other functional is a single point on that structure, scaled to its own volume but for HSE06 and TASK. Against measured intrinsic, I2 and single Shockley faults in 20 semiconductors, the median error was 10% (6 mJ/m²) in r²SCAN, 11% in HSE06, 18% in PBEsol and 29% in LDA. r²SCAN missed by a factor of 1.7 to 4.6 in ZnO, where it was low, and in GaN, InN, BeO, ZnS and ZnSe, where it was high. Other stackings' energies weren't checked."}, {"for": ["inversion domain boundary of Holt's type on (1 0 -1 0)", "inversion domain boundary of the type IDB* on (1 0 -1 0)", "inversion domain boundary of the type IDB* on (1 1 -2 0)", "prismatic stacking fault on (1 1 -2 0), with a shift of 1/2[1 -1 0 1]"], "about": "r²SCAN relaxed a member in the DFT code, with plane waves and PAW, and any other functional is a single point on that structure, scaled to its own volume but for HSE06 and TASK. Boundaries of this sort haven't been checked against measurements."}], "members": [{"member": "I1 stacking fault on (0 0 0 1)", "r2SCAN": -126.0, "HSE06": -126.0, "PBEsol": -115.0, "LDA": -123.0}, {"member": "I2 stacking fault on (0 0 0 1)", "r2SCAN": -236.0, "HSE06": -237.0, "PBEsol": -212.0, "LDA": -227.0}, {"member": "I3 (T2) stacking fault on (0 0 0 1)", "r2SCAN": -253.0, "HSE06": -253.0, "PBEsol": -231.0, "LDA": -247.0}, {"member": "extrinsic stacking fault on (0 0 0 1)", "r2SCAN": -345.0, "HSE06": -345.0, "PBEsol": -307.0, "LDA": -330.0}, {"member": "inclusion of four cubically stacked layers on (0 0 0 1)", "r2SCAN": -453.0, "HSE06": -455.0, "PBEsol": -402.0, "LDA": -432.0}, {"member": "inversion domain boundary of Holt's type on (1 0 -1 0)", "r2SCAN": 5538.0, "HSE06": 5509.0, "PBEsol": 5222.0, "LDA": 5372.0}, {"member": "inversion domain boundary of the type IDB* on (1 0 -1 0)", "r2SCAN": 814.0, "HSE06": 793.0, "PBEsol": 825.0, "LDA": 877.0}, {"member": "inversion domain boundary of the type IDB* on (1 1 -2 0)", "r2SCAN": 926.0, "HSE06": 901.0, "PBEsol": 941.0, "LDA": 999.0}, {"member": "prismatic stacking fault on (1 1 -2 0), with a shift of 1/2[1 -1 0 1]", "r2SCAN": 2397.0, "HSE06": 2327.0, "PBEsol": 2308.0, "LDA": 2434.0}], "agreement": {"margin": 2.0, "all methods": {"on_each_member's_sign": {"agree": 9, "disagree": 0}, "on_each_pair's_order": {"agree": 36, "disagree": 0}}, "HSE06 against r2SCAN": {"on_each_member's_sign": {"agree": 9, "disagree": 0}, "on_each_pair's_order": {"agree": 36, "disagree": 0}, "mean_difference": -16.4, "mean_absolute_difference_as_percent_of_the_mean_size": 1.3, "mean_absolute_difference_in_changes_between_members_as_percent_of_their_mean_size": 1.2}, "PBEsol against r2SCAN": {"on_each_member's_sign": {"agree": 9, "disagree": 0}, "on_each_pair's_order": {"agree": 36, "disagree": 0}, "mean_difference": -25.9, "mean_absolute_difference_as_percent_of_the_mean_size": 5.2, "mean_absolute_difference_in_changes_between_members_as_percent_of_their_mean_size": 5.3}, "LDA against r2SCAN": {"on_each_member's_sign": {"agree": 9, "disagree": 0}, "on_each_pair's_order": {"agree": 36, "disagree": 0}, "mean_difference": 6.78, "mean_absolute_difference_as_percent_of_the_mean_size": 3.5, "mean_absolute_difference_in_changes_between_members_as_percent_of_their_mean_size": 3.4}}}, {"quantity": "the narrowing of the gap in the repeated cell, in eV", "methods_and_checks": ["Repeating the fault confines an edge that it doesn't bind, which lessens a narrowing or makes it negative. A lone fault has no such part. r²SCAN relaxed a member in the DFT code, with plane waves and PAW, and any other functional is a single point on that structure, scaled to its own volume but for HSE06 and TASK. Against 12 measured falls of an exciton's energy at stacking faults, HSE06's narrowing had a median error of 23% (0.03 eV). It was within 15% for six of seven faults in 4H-SiC and 78% too large for the (4,1) fault, and 31 to 52% too small in GaN, ZnO and GaAs. Other boundaries' levels weren't checked. Cells half as long again moved five narrowings by 0.02 eV (14%) on average, and more than doubled 3C-SiC's, which is polar."], "members": [{"member": "I1 stacking fault on (0 0 0 1)", "HSE06": -0.051, "r2SCAN": -0.049, "TASK": -0.05}, {"member": "I2 stacking fault on (0 0 0 1)", "HSE06": -0.047, "r2SCAN": -0.043, "TASK": 0.029}, {"member": "I3 (T2) stacking fault on (0 0 0 1)", "HSE06": -0.049, "r2SCAN": -0.048, "TASK": -0.046}, {"member": "extrinsic stacking fault on (0 0 0 1)", "HSE06": 0.226, "r2SCAN": 0.246, "TASK": 0.34}, {"member": "inclusion of four cubically stacked layers on (0 0 0 1)", "HSE06": 0.415, "r2SCAN": 0.429, "TASK": 0.538}, {"member": "inversion domain boundary of Holt's type on (1 0 -1 0)", "HSE06": 1.41, "r2SCAN": 1.767, "TASK": 2.124}, {"member": "inversion domain boundary of the type IDB* on (1 0 -1 0)", "HSE06": 0.009, "r2SCAN": 0.01, "TASK": 0.003}, {"member": "inversion domain boundary of the type IDB* on (1 1 -2 0)", "HSE06": 0.031, "r2SCAN": 0.036, "TASK": 0.023}, {"member": "prismatic stacking fault on (1 1 -2 0), with a shift of 1/2[1 -1 0 1]", "HSE06": 0.298, "r2SCAN": 0.342, "TASK": 0.291}], "agreement": {"margin": 0.01, "all methods": {"on_each_member's_sign": {"agree": 7, "disagree": 1, "too_close_to_tell": 1}, "on_each_pair's_order": {"agree": 30, "disagree": 2, "too_close_to_tell": 4}}, "r2SCAN against HSE06": {"on_each_member's_sign": {"agree": 8, "disagree": 0, "too_close_to_tell": 1}, "on_each_pair's_order": {"agree": 33, "disagree": 0, "too_close_to_tell": 3}, "mean_difference": 0.0498, "mean_absolute_difference_as_percent_of_the_mean_size": 17.7, "mean_absolute_difference_in_changes_between_members_as_percent_of_their_mean_size": 19.6}, "TASK against HSE06": {"on_each_member's_sign": {"agree": 7, "disagree": 1, "too_close_to_tell": 1}, "on_each_pair's_order": {"agree": 30, "disagree": 2, "too_close_to_tell": 4}, "mean_difference": 0.112, "mean_absolute_difference_as_percent_of_the_mean_size": 41.5, "mean_absolute_difference_in_changes_between_members_as_percent_of_their_mean_size": 44.1}}}]}